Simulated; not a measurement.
{"film": "amorphous In–Zn oxide (In:Zn = 2:1)", "defect": "one added F", "series": "Added F atoms in amorphous In–Zn oxide (In:Zn = 2:1), from site to site", "method": "Plane-wave PAW DFT in our DFT code, at the one k-point (¼, ¼, ¼) and at the film's own fixed lattice. r²SCAN found the structures, with the middle of a smooth cutoff at 330 eV in the searches and then at 540 eV. HSE06, DD-PBE0 and HISS are single points at those structures, at 510 eV. DD-PBE0 has 1/ε∞ = 0.246 of exact exchange, by the film's calculated ε∞, and HISS is a double range-separated hybrid. An even number of electrons was relaxed without spin, and then tested for a lower magnetic state in r²SCAN, but not in the hybrids. \"HSE06, relaxed\" is no single point, but has each structure converged again in HSE06. At each charge DFT relaxed starting structures about the site. Where a first round of those gave a form of the wanted sort, with an even number of electrons, a learned potential proposed more. The lowest form of that sort was taken, which needn't be the lowest in the cell. Where hops were searched, it then settled, step by step, into any lower minimum that it reaches with its charge kept, either over less than 0.2 eV or, if that minimum is no hop away, by a way no higher than its lowest hop. The film wasn't annealed about it. Only the ion F⁻ was searched, between the film's atoms or in the place of an O that it pushes out. The first starts lay within about 3.5 Å of the chosen O, and were followed wherever they relaxed to. A formation energy has the Fermi level at the same method's conduction edge, counts F from ½F₂ at rest, and has Kumagai and Oba's correction for a charge's images. The edges are from a 2×2×2 mesh through Γ. Electrons that spread over more than a quarter of the atoms are the band's, and give no value. Atoms' charges and spins, lengths and harmonic wavenumbers are r²SCAN's, the last with all but the defect's own atoms held. A free energy adds the ideal gases, those atoms' modes and an O₂'s spin states, less the chosen O's three modes for each O of the film that those atoms include or replace, and no other change in the film's vibrations or edges. To see whether the glass itself had relaxed, each of r²SCAN's forms was undone and relaxed, which can miss a gain. A form one hop away wasn't, and may include one. It's the end of a hop that was recorded, and others may end lower. In, Ga and Zn count as bonded to O, F or N within 2.65, 2.35 and 2.5 Å, and to Cl within 0.35 more. Two anions are bonded within 2.1 Å, or 2.3 with Cl. A metal's count of O leaves out an added O₂. Its bond to O is broken or made if it passes that length by 0.15 Å on both sides. Coordinates are in Å from the middle of the defect's anions, or from the O that has most of a lone hole, as are a form's distances to the chosen site and to other forms. The film's change leaves out any atom that is added or taken out, with its bonds.", "film's_making": "The film is modelled by 8 cubic, periodic and stoichiometric cells of 168 atoms, with no surface and no hydrogen of their own. A learned potential cooled each from a melt, at 30 K/ps from 1,900 to 700 K, at no pressure. Most compositions were cooled more slowly, but those like this one then tend to crystallise. r²SCAN relaxed the cells to zero pressure, though a cube keeps a shear stress of about 1 GPa, and aged them: it put a vacancy (neutral, and +2) or a proton at each O, or a hydride beside each metal atom, relaxed, undid that and relaxed again, and kept any form that was over 0.04 eV lower with no O–O or metal–metal bond. A wider search can still find lower ones. A sputtered or ALD film isn't made so, and its structure may differ.", "known_errors": "At 30 sites of ten such defects in three compositions, r²SCAN's search was repeated with up to twice the starts and other random shakes. Of their 55 forms, 51 kept their energy within 0.05 eV. The other four differed by 0.3 to 0.5 eV (20 to 35% of r²SCAN's mean gap), two each way, so a search can miss a lower form. In cells four times as large, relaxed again in r²SCAN at the lower cutoff and with no new search, 55 formation energies moved by 0.13 eV, and 39 levels by 0.12 (root mean squares; both about 9% of that gap). Those of charged added O, of two holes and of two trapped electrons moved by up to 0.5. At the same structures, 16 r²SCAN levels differed in VASP by 0.04 eV, and 47 formation energies by 0.08 (root mean squares; 3 and 6% of that gap).", "lab_check": "No energy or level of this defect in an amorphous film was compared with a measurement, so those and their trends with composition are unchecked. In crystals, the enthalpies of making ZnF₂ and GaF₃ from their metals' oxides and F₂, with O₂ given off, were compared with measured ones, at 298 K and with r²SCAN's harmonic modes. HSE06's were 2.5% off (0.05 eV for each F; a root mean square), within our bar of 0.2 eV, r²SCAN's and DD-PBE0's 3%, and HISS's 6%. HSE06's gap of amorphous InGaZnO₄ is 21% under measured ones, and DD-PBE0's and HISS's are 8 to 9% over.", "cell": {"atoms": "In48 Zn24 O96", "side_Å": 13.08, "film's_density_g/cm³": 6.48}, "site": "cell 8, site 97, an O that was chosen at random, apart from its cell's others, though its defect then led to a lower form of the cell", "cell's_gap_eV": {"r²SCAN": 0.85, "HSE06": 1.92, "DD-PBE0": 2.56, "HISS": 2.81, "HSE06, relaxed": 2.02}, "calculated_static_permittivity_in_the_correction": 14.2, "charges": [{"charge": "−1", "starting_structures": "45", "it_is": "a fluoride ion", "its_anions": [{"atom": "F", "its_metals_(and_how_many_O_each_has)": "Zn at 2.01 Å (4 O), In at 2.24 Å (5 O)", "Bader_charge_e": -0.81}], "from_the_chosen_site_Å": 3.09, "film's_change": {"furthest_move": "Zn by 0.56 Å", "move_over_0.5_Å": "1 Zn", "bonds_broken": "3 Zn–O", "bonds_made": "1 Zn–O"}, "atoms_within_3.5_Å_xyz": "F 0.00 0.00 0.00; Zn 0.85 1.54 -0.97; In 0.98 -1.78 0.94; Zn 0.61 -1.32 -2.07; Zn -1.36 1.90 1.26; Zn -1.92 0.82 -1.87; O 2.39 -1.48 -0.62; O -0.05 -2.86 -0.65; O -0.03 2.94 0.18; O -1.31 -0.89 -2.48; O -2.70 1.24 -0.07; O 1.60 0.43 -2.48; O -0.55 -2.00 2.28; O 2.06 -0.13 2.31; Zn -1.80 -2.31 -1.18; O -0.44 1.26 2.87; O 2.69 1.80 -0.14; O -0.54 2.21 -2.48", "its_own_atoms'_wavenumbers_cm⁻¹": [351, 237, 178], "formation_energy_eV": {"r²SCAN": -3.47, "HSE06": -3.37, "DD-PBE0": -3.67, "HISS": -4.01, "HSE06, relaxed": -3.34}, "of_which_the_images'_correction_in_r²SCAN_eV": 0.07, "to_add_for_a_free_energy_eV": {"against": "1 bar of F₂", "100 °C": 0.31, "250 °C": 0.43}}], "notes": ["Adding this defect and undoing it lowered the cell by 0.18 eV in r²SCAN, so the search began again from the lower cell, in which the chosen O may have moved, and all values are counted from that.", "HSE06's relaxation of the perfect film moved an atom by 0.5 Å, so its formation energies may include a change of the film's own."], "note_on_the_runs": "A run of rough relaxations has up to four, with the time of all and the steps of the longest.", "run_times": ["rough r²SCAN relaxations of a search, in our DFT code, 31 runs (168 to 169 atoms): 61 to 3,435 s each on 4 vCPUs (AMD EPYC, Intel Xeon).", "relaxations with a learned potential, and not DFT, 2 runs (169 atoms): 6 to 7 s each on one shared H100.", "r²SCAN relaxation and single point, in our DFT code, 3 runs (168 to 169 atoms): 183 to 260 s each on 8 vCPUs (AMD EPYC).", "single points in HSE06, DD-PBE0, HISS, with the search for lower states, in our DFT code, 2 runs (168 to 169 atoms): 39 s each on one H100.", "HSE06 relaxation and single point, in our DFT code, 2 runs (168 to 169 atoms): 24 to 25 s each on one H100.", "r²SCAN force constants by finite differences, in our DFT code, 2 runs (168 to 169 atoms): 228 to 255 s each on 8 vCPUs (AMD EPYC).", "the molecule F₂ in each method, with its modes, in our DFT code (2 atoms): 208 s on 8 vCPUs (AMD EPYC 9755).", "single points in r²SCAN, HSE06, DD-PBE0, HISS, with the search for lower states, in our DFT code (168 atoms): 142 s on one H100.", "single points in HSE06, with the search for lower states, in our DFT code (168 atoms): 42 s on one H100."]}